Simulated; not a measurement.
{"formula": "C17H16ClCuN3O2", "space_group": "P2_1", "property": "Bader charges", "method": {"name": "r²SCAN+rVV10, with Bader's analysis of the density", "program": "our DFT code", "known_error": "In our tests on over 100 crystals, our DFT code's and VASP's mean charges of an element differed by 0.01 e in the median, and by about 0.3 e at most, in perchlorates, where our DFT code's match a calculation with all the electrons."}, "notes": ["Sites are numbered by element in the order of the structure's list, and are given only where an element's atoms differ by 0.05 e or more.", "A Bader charge is not an oxidation state: in a salt it's usually smaller, and in an alloy it also counts how the atoms share the space.", "Our own script averages the atoms' charges, and gives any maximum of the density on a bond between two like atoms of a non-metal or metalloid to those atoms.", "The remaining notes are on the crystal's structure and ground state.", "r²SCAN binds monovalent Cu in oxides too weakly against divalent Cu and the metal, by about 0.1 eV for each Cu atom in our test against measurement. So it makes Cu₂O unstable against CuO and Cu, though the real one is stable. r²SCAN binds monovalent Cu in halides too weakly against divalent Cu and the metal, by 0.3 to 0.5 eV for each Cu atom in our tests against measurement. So it makes the real CuCl, CuBr and CuI unstable, and halides with less Cu too stable.", "Without a U, the gap in r²SCAN+rVV10 of a compound with moments on an open d shell can be several times too narrow.", "r²SCAN+rVV10 can choose the wrong magnetic order, or give one to a crystal that really has none."], "caution": "The crystal's structure or ground state is in some doubt; see the notes after the results.", "values": {"mean_charges_e": {"N": -1.26, "H": 0.12, "Cu": 1.1, "C": 0.23, "O": -1.25, "Cl": -0.67}, "charges_of_unlike_sites_e": {"N1": -1.32, "N2": -1.1, "N3": -1.37, "H1": 0.11, "H2": 0.08, "H3": 0.1, "H4": 0.03, "H5": 0.43, "H6": 0.51, "H7": 0.06, "H8": 0.07, "H9": 0.07, "H10": 0.08, "H11": 0.08, "H12": 0.03, "H13": 0.07, "H14": 0.07, "H15": 0.1, "H16": 0.08, "C1": 0.51, "C2": 1.71, "C3": -0.01, "C4": -0.03, "C5": -0.04, "C6": 0.32, "C7": 0.53, "C8": 0.39, "C9": -0.02, "C10": 0.01, "C11": 0.33, "C12": 0.0, "C13": -0.05, "C14": 0.34, "C15": -0.05, "C16": -0.05, "C17": -0.01}, "mean_basin_volumes_Å3": {"N": 11.8, "H": 5.9, "Cu": 10.9, "C": 9.7, "O": 15.6, "Cl": 35.2}}, "structure": {"cell": {"a": 8.939, "b": 7.414, "c": 12.096, "beta": 90.13}, "sites": [["N", "2a", 0.127, 0, 0.1959], ["N", "2a", 0.2138, 0.9443, 0.4025], ["N", "2a", 0.2794, 0.3732, 0.4392], ["H", "2a", 0.054, 0.5281, 0.9072], ["H", "2a", 0.0523, 0.4701, 0.2828], ["H", "2a", 0.0979, 0.1775, 0.9412], ["H", "2a", 0.1244, 0.5989, 0.1017], ["H", "2a", 0.1874, 0.0695, 0.4315], ["H", "2a", 0.1859, 0.3442, 0.4841], ["H", "2a", 0.2619, 0.0397, 0.6135], ["H", "2a", 0.272, 0.824, 0.6696], ["H", "2a", 0.3009, 0.7066, 0.4685], ["H", "2a", 0.366, 0.2308, 0.9735], ["H", "2a", 0.3813, 0.8236, 0.308], ["H", "2a", 0.3874, 0.6404, 0.0505], ["H", "2a", 0.426, 0.046, 0.3502], ["H", "2a", 0.408, 0.0601, 0.8176], ["H", "2a", 0.4395, 0.2985, 0.5603], ["H", "2a", 0.4819, 0.1276, 0.1526], ["Cu", "2a", 0.0211, 0.8891, 0.3207], ["C", "2a", 0.0651, 0.0531, 0.1003], ["C", "2a", 0.0816, 0.7421, 0.5275], ["C", "2a", 0.1485, 0.1343, 0.0181], ["C", "2a", 0.169, 0.4905, 0.2618], ["C", "2a", 0.2106, 0.5614, 0.1603], ["C", "2a", 0.2348, 0.8217, 0.4973], ["C", "2a", 0.2739, 0.026, 0.2135], ["C", "2a", 0.2841, 0.4441, 0.3346], ["C", "2a", 0.3003, 0.1628, 0.0361], ["C", "2a", 0.309, 0.9049, 0.599], ["C", "2a", 0.3351, 0.9586, 0.3214], ["C", "2a", 0.3643, 0.1069, 0.1347], ["C", "2a", 0.3614, 0.5852, 0.1313], ["C", "2a", 0.4232, 0.354, 0.4787], ["C", "2a", 0.4372, 0.4692, 0.3075], ["C", "2a", 0.4755, 0.5396, 0.2038], ["C", "2a", 0.4758, 0.9104, 0.5995], ["O", "2a", 0.0215, 0.2481, 0.5476], ["O", "2a", 0.0619, 0.6733, 0.6189], ["Cl", "2a", 0.2013, 0.3292, 0.7566]], "relaxed_in": "r²SCAN+rVV10", "starting_structure": "a measured one from the Crystallography Open Database"}, "ground_state": {"method": "r²SCAN+rVV10", "program": "our DFT code", "energy_above_hull_meV_per_atom": 193, "magnetic_order": "ferromagnetic", "kind_of_order_is_decided_in_this_method": false}, "notes_on_the_results": {"notes": ["The basins leave out 7% of the cell, where the density is under 0.001 electrons per bohr³.", "The remaining notes are on the crystal's structure and ground state.", "The magnetic order is undecided, since the lowest states are too close to rank with confidence."]}, "run_times": {"this_property": ["Our DFT code, r²SCAN+rVV10 single point with Bader charges (80 atoms, 48 k-points, spin-polarised): 2.6 min on 16 vCPUs (AMD EPYC)."]}}